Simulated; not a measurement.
{"formula": "CrF5", "space_group": "Pbcm", "property": "vacancy", "of": {"defect": "F vacancy", "site": ["F", "4d", 0.0245, 0.0216, 0.25], "charge": 0}, "method": {"name": "r²SCAN+U+rVV10 (U = 1 eV on Cr) supercell, relaxed in a fixed cell", "program": "dft", "known_error": ""}, "notes": ["It is in an antiferromagnetic supercell of 96 atoms that repeats every 11.0 Å.", "With a U, the energy of elemental F has a shift that is fitted to measured formation enthalpies.", "In the compound the chemical potential of F is at most its element's, and wherever it is lower, the vacancy costs less by as much.", "Only the neutral defect was calculated, though in a crystal with a gap a charged one may cost less.", "An element's sites are numbered in the order in which the structure lists them.", "The remaining notes are on the crystal's structure and ground state.", "In our tests on five chlorides and bromides, the gap in r²SCAN with a U was up to 1.5 eV too narrow. We have tested no fluoride, whose gap may be several eV too narrow.", "r²SCAN+U+rVV10 can choose the wrong magnetic order, or give one to a crystal that really has none."], "values": {"formation_energy_with_its_atom_put_in_its_element_eV": 1.57, "element_as": "F₂'s fitted energy", "change_of_net_moment_muB": null}, "structure": {"cell": {"a": 7.477, "b": 7.506, "c": 5.501}, "sites": [["Cr", "4d", 0.2409, 0.0885, 0.25], ["F", "4c", 0.1511, 0.25, 0], ["F", "4d", 0.0245, 0.0216, 0.25], ["F", "4d", 0.4194, 0.2278, 0.25], ["F", "8e", 0.3141, 0.5507, 0.5254]], "relaxed_in": "r²SCAN+U+rVV10 (U = 1 eV on Cr)", "starting_structure": "a calculated one from the Materials Project"}, "ground_state": {"method": "r²SCAN+U+rVV10", "program": "dft", "energy_above_hull_meV_per_atom": 0, "magnetic_order": "antiferromagnetic"}, "notes_on_the_results": {"notes": ["Of the sites that DFT relaxed, the cheapest is F2.", "Relaxing moves the nearest atom, Cr, by 0.12 Å outwards. The distances that shorten by 0.4 Å or more, to under 3.6 Å, are 1 F–F from 3.79 to 2.74 Å, 1 F–F from 3.66 to 3.04 Å, 1 F–F from 4.60 to 3.15 Å, 1 F–F from 3.94 to 3.16 Å, 1 F–F from 4.27 to 3.23 Å, 1 F–F from 3.79 to 3.31 Å and 2 more, which may include new bonds. Further out, 2 F move by 0.8 to 1.5 Å.", "It has a net moment of 0.63 μB. This cell's electrons don't divide between the spins in whole numbers, as a lone defect's would, so its moment is unsure. The crystal's gap in r²SCAN+U+rVV10 is 1.08 eV, and the vacancy leaves 1.0 electrons in it, about 0.5 eV above the valence band, and 1.0 electrons in levels about 0.3 eV under the conduction band. Its empty levels lie down to about 0.2 eV under the conduction band. In so small a cell, the vacancy's energy can lie 0.5 eV from a lone one's.", "Taken as a simple anion's, the vacancy frees one electron. A U can hold it on single atoms, so relaxations were started with it on chosen atoms, and with none chosen. In the lowest, it goes partly to 1 Cr at 1.7 Å from the empty site. The moment within that atom's sphere is 1.4 μB, against 0.8 in the crystal. Of the three starts, one ended in that state. The start on 1 Cr at 1.7 Å ended with it partly on 1 Cr at 1.7 Å, 0.25 eV higher. The start with none chosen ended with it partly on 1 Cr at 1.7 Å, 0.26 eV higher. Other placements may be lower.", "A learned potential (PET-OMat) gave DFT its first guesses. It also pushed the atoms around this vacancy to look for other minima, and the lowest that it reached in that way led DFT to the same energy as another starting structure. Also relaxed: F1, 0.02 eV higher (its largest move is F's 1.16 Å and its highest filled level lies about 0.9 eV above the valence band); F3, 0.04 eV higher (its largest move is F's 0.73 Å and its highest filled level lies about 0.8 eV above the valence band). F4 doesn't count, since on relaxing a neighbour moves into the vacancy."]}, "run_times": {"this_property": ["The learned potential PET-OMat, relaxations of a supercell with a vacancy (95 atoms, 4 defect positions): 8.3 min on 16 vCPUs (AMD EPYC).", "r²SCAN+U+rVV10 relaxation in a fixed cell, 16 runs (4 k-points, spin-polarised): from 64 s (95 atoms, 5 steps) to 6.2 min (95 atoms, 16 steps) on 16 vCPUs (AMD EPYC), summing to 62 min.", "r²SCAN+U+rVV10 single point (24 atoms, 16 k-points, spin-polarised): 15 s on 4 vCPUs (AMD EPYC).", "r²SCAN+U+rVV10 single point, 4 runs (spin-polarised): from 17 s (24 atoms, 64 k-points) to 4.0 min (95 atoms, 16 k-points) on 16 vCPUs (AMD EPYC), summing to 9.2 min.", "Together these used 21 vCPU-hours.", "Its runs, timed or not, include those on the perfect crystal, but not any shared ones behind its element's energy."]}}